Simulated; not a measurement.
{"fragment": "CH3C(O)CHC(CH2)O", "formula": "C5H6O2", "face": "Ru(10-15)", "about": "Part of a network of reactions for the thermal atomic layer deposition of Ru on itself. The slab was cut from the crystal at rev-vdW-DF2's lattice (a = 2.711, c = 4.276 Å), and is 7.2 Å thick, with its lowest 50% of atoms held. It has narrow (0001) terraces, between steps of both close-packed sorts. In rev-vdW-DF2's tests of this slab with Cl, CO and an adatom, a finer k-mesh than the energies' moved an energy of adsorption by up to 0.01 eV (0.6%), a wider cell (where the site was the same) by 0.01 eV (0.6%), and more held layers by 0.13 eV (7.0%), where the percentages are of those energies' mean size.", "method": "Plane-wave PAW DFT. rev-vdW-DF2 made the structures and vibrations, from starts that learned potentials proposed, and r²SCAN+rVV10, optB88-vdW and RPBE are single points on those structures. optB88-vdW is close kin to rev-vdW-DF2, so their agreement shows little, and RPBE has no dispersion, so it binds large fragments too weakly. A star marks what is adsorbed. Each fragment is alone in its cell on a clean face, where a film that grows is crowded and rough. Energies are electronic, with no zero-point energy unless they say so. The slab is Ru80, with its lowest 40 atoms held, in a cell of 1.35 nm² by 25 Å, with a dipole correction. Its k-mesh is 2×2 shifted for structures and 3×3 for energies, which are extrapolated from a Gaussian smearing of 0.2 eV. Each energy had a search for lower electronic states. rev-vdW-DF2's also tested for a magnet, and the other methods have spin only where it found one. Free molecules and solids were relaxed in rev-vdW-DF2 too, in cells and meshes of their own, and each method has one cutoff for them and the slab. Atoms count as bonded within 1.22 times the sum of their covalent radii plus 0.1 Å, and hollows of different stacking aren't told apart. Wavenumbers are with the slab held still, so by the reduced mass the stretch of a bond to one of its atoms is too low, by up to about half where that atom is much the lighter.", "search": "The learned potential PET-MAD relaxed 112 starts, which were made by docking it at random sites. It then tried 96 changes to the lowest. Another learned potential relaxed 144 more starts. DFT relaxed 5 of the proposed structures.", "known_errors": ["Against 9 binding energies of H, O and small molecules on Ru, Rh and Ir, derived from measurements, the mean absolute error was 0.33 eV (29% of the mean size) in rev-vdW-DF2, 0.49 (43%) in r²SCAN+rVV10, 0.33 (29%) in optB88-vdW and 0.29 (25%) in RPBE. In rev-vdW-DF2, all of them were too strong. RPBE's error is mostly that of NH₃ and two alkanes, which it binds too weakly or not at all. In rev-vdW-DF2, 7 differences between them of over 0.2 eV (0.61 on average) were 25% off, and 100% had the right sign. So rev-vdW-DF2 missed our pass mark (0.2 eV and 25%, with differences under 50% off and 85% right in sign). Trends between faces are barely tested. No measured case had a halogen, a precursor or a large ligand, or was on Mo or a compound.", "A random 75 early fragments were searched again, about three times as hard and from another seed. In rev-vdW-DF2 that found a state over 0.1 eV lower (3% of a mean formation energy) in 6 of them, by at most 0.8 eV. The larger ones among them had had about 50 to 65 starts on PET-MAD, where later ones have 112."], "first_starts_that_became_something_else_on_PET-MAD": {"cyclo[C(O)CH(C(CH3)(O))CH2]*": 1}, "formation_energy_eV": {"reaction": "5 CH4(g) + 2 H2O(g) → CH3C(O)CHC(CH2)O* + 9 H2(g)", "rev-vdW-DF2": 3.25, "r²SCAN+rVV10": 3.58, "optB88-vdW": 3.12, "RPBE": 5.83, "range": "2.71 eV, 69% of their mean size (0.46 eV without RPBE)", "signs": "agree"}, "in_rev-vdW-DF2": {"bonded": "C to 1 Ru (×2); O to 1 Ru (×2)", "bonds_to_the_slab_Å": {"C1–Ru(s)": [2.16], "O5–Ru(s)": [2.02], "C6–Ru(s)": [2.29], "O13–Ru(s)": [2.14]}, "own_bonds_Å": {"C1–C4": 1.44, "C4–O5": 1.33, "C4–C6": 1.47, "C6–C8": 1.44, "C8–C9": 1.49, "C8–O13": 1.3}, "bader_charge_e": -0.92, "bader_charges_e": {"C1": -0.18, "C4": 0.6, "O5": -1.06, "C6": -0.14, "C8": 0.71, "C9": -0.0, "O13": -1.12}, "work_function_eV": {"clean": 4.87, "with_it": 4.58}, "d_band_centre_of_the_bonded_atoms_when_clean_eV": -1.39, "largest_move_of_a_slab_atom_Å": 0.1, "wavenumbers_cm-1": "72 101 122 144 157 215 249 276 348 378 392 423 498 541 604 627 678 772 819 872 918 967 976 991 1157 1264 1277 1304 1340 1348 1390 1400 1413 2682 2982 2995 3009 3050 3079", "poses_and_their_eV_above_it_on_the_structures_mesh": [["C to 1 Ru (×2); O to 1 Ru (×2)", 0.0], ["C to 1 Ru (×2); O to 1 Ru (×2)", 0.08], ["C to 1 Ru (×2); O to 1 Ru (×2); C to 2 Ru", 0.28]], "structure_Å": "C1 0.00 0.00 1.96; H2 -0.94 -0.21 2.50; H3 0.54 0.89 2.30; C4 0.80 -1.17 1.69; O5 0.24 -2.37 1.78; C6 2.23 -1.06 1.38; H7 2.65 -0.05 1.44; C8 3.18 -2.09 1.65; C9 2.82 -3.45 2.18; H10 2.06 -3.39 2.97; H11 3.73 -3.96 2.52; H12 2.37 -4.09 1.38; O13 4.45 -1.88 1.50; Ru(s) -0.57 0.07 -0.12; Ru(s) -0.32 -2.69 -0.13; Ru(s) 1.75 -1.10 -0.86; Ru(s) 5.47 -0.68 0.05"}, "run_times": ["a search for a fragment's poses with the learned potential PET-MAD (93 atoms): 646 s on 16 vCPUs (AMD EPYC).", "relaxations with a learned potential, and not DFT (93 atoms): 33 s on one shared H100.", "rev-vdW-DF2 relaxation of a slab, 6 runs (80 to 93 atoms): 45 to 984 s each on 16 vCPUs (AMD EPYC, Intel Xeon).", "rev-vdW-DF2 single point on a slab, with a search for lower electronic states, 3 runs (80 to 93 atoms): 31 to 697 s each on 16 vCPUs (AMD EPYC, Intel Xeon).", "r²SCAN+rVV10 single point on a slab, with a search for lower electronic states, 2 runs (80 to 93 atoms): 170 to 263 s each on 16 vCPUs (AMD EPYC).", "optB88-vdW single point on a slab, with a search for lower electronic states, 2 runs (80 to 93 atoms): 45 to 102 s each on 16 vCPUs (AMD EPYC).", "RPBE single point on a slab, with a search for lower electronic states, 2 runs (80 to 93 atoms): 39 to 50 s each on 16 vCPUs (AMD EPYC).", "rev-vdW-DF2 force constants of an adsorbate by finite differences in the DFT code, 3 runs (93 atoms): 678 to 1,182 s each on 16 vCPUs (AMD EPYC, Intel Xeon)."]}